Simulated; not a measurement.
{"formula": "TiO2", "space_group": "P4_2/mnm", "property": "the elastic constants, and the bulk, shear and Young's moduli", "method": {"name": "small strains, starting from the crystal as relaxed in RPBE", "program": "our DFT code", "run_in": "RPBE", "as_run": ["Our DFT code strained the relaxed crystal, in RPBE."], "by_quantity": ["bulk modulus: RPBE, Hill's mean"], "in_general": "The cell is strained slightly along each independent direction, its atoms are relaxed, and the elastic constants are read from the stresses, in the ground state's own method and magnetic order. The moduli are Hill's means for a dense polycrystal at 0 K. They say how a perfect crystal gives at first, and nothing of when it yields or breaks. Our DFT code, VASP or ABINIT gives the forces and stresses, and our own scripts fit the constants to them. Outside our DFT code they also relax the atoms, and they correct VASP's stress for its cutoff."}, "notes": ["Our DFT code strained the relaxed crystal, in RPBE."], "values": {"bulk_modulus_in_GPa": 189, "shear_modulus_in_GPa": 106, "Young's_modulus_in_GPa": 268}, "structure": {"cell": {"a": 4.688, "c": 2.979}, "sites": [["Ti", "2a", 0, 0, 0], ["O", "4f", 0.3059, 0.3059, 0]], "relaxed_in": "RPBE", "starting_structure": "a measured one from the Crystallography Open Database"}, "notes_on_the_results": {"notes": ["Elastic constants in GPa (atoms relaxed under strains of about 1%, x along a and y in the plane of a and b): C₁₁ = 238, C₁₂ = 144, C₁₃ = 136, C₃₃ = 452, C₄₄ = 111, C₆₆ = 197.", "A polycrystal, by Hill's mean: bulk modulus 189 GPa, shear modulus 106 GPa, Young's modulus 268 GPa, Poisson's ratio 0.26."]}, "run_times": {"this_calculation": ["Our DFT code, RPBE relaxation in a fixed cell for the elastic constants, 4 runs (6 atoms, 252 k-points): from 5 s to 9 s (both of those: 3 steps) on 4 vCPUs, summing to 26 s."]}}